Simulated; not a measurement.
{"formula": "Y8GeSb4Se3", "space_group": "R-3m", "property": "plasma frequency and Fermi velocity", "method": {"name": "r²SCAN+rVV10", "program": "The DFT code and BoltzTraP2 26.3.1", "known_error": "In our tests on 28 metals, its plasma frequencies missed the measured ones by 13% in the median and were mostly too high, most of all in the magnets Fe and FeSn, at 1.7 and 2.6 times the measured."}, "notes": ["BoltzTraP2 interpolated the bands from 417 irreducible k-points. The sums over the Fermi surface are at 300 K, without spin–orbit coupling. The plasma frequency is Drude's, unscreened. All electrons are taken to have one mean free path λ, which isn't calculated. Correlations that make electrons heavier are left out."], "values": {"plasma_frequency_eV": 3.48, "rms_fermi_velocity_1e5_m_per_s": 7.23, "resistivity_times_mean_free_path_1e-16_ohm_m2": 29.5, "lowest_plasma_frequency_eV": 3.44, "highest_plasma_frequency_eV": 3.5, "resistivity_times_mean_free_path_along_best_axis_1e-16_ohm_m2": 29.2, "resistivity_times_mean_free_path_along_worst_axis_1e-16_ohm_m2": 30.2}, "structure": {"cell": {"a": 8.467, "c": 20.755}, "sites": [["Y", "6c", 0, 0, 0.2521], ["Y", "18h", 0.163, 0.837, 0.079], ["Ge", "3a", 0, 0, 0], ["Sb", "3b", 0, 0, 0.5], ["Sb", "9d", 0.5, 0, 0.5], ["Se", "9e", 0.5, 0, 0]], "relaxed_in": "r²SCAN+rVV10", "starting_structure": "a calculated one from the Alexandria database"}, "ground_state": {"method": "r²SCAN+rVV10", "program": "dft", "energy_above_hull_meV_per_atom": 23, "magnetic_order": "none"}, "notes_on_the_results": {"notes": ["The plasma frequency is 3.50 eV in the ab plane and 3.44 along c, with a root mean square of 3.48. On their own k-mesh, these sums have 0.24 states per eV and atom at the Fermi level.", "The resistivity times λ is 29.2 × 10⁻¹⁶ Ω m² in the ab plane and 30.2 along c, with a harmonic mean of 29.5."]}, "run_times": {"this_property": ["r²SCAN+rVV10 single point with band energies, 7 runs (16 atoms, 5×5×5 k-mesh): from 9 s (bands at 32 k-points) to 38 s (bands at 320 k-points) on 16 vCPUs, summing to 3.4 min.", "BoltzTraP2, band interpolation and Boltzmann transport, 4 runs (16 atoms, 4 bands): from 3 s (32 irreducible k-points) to 5 s (417 irreducible k-points) on 4 vCPUs (AMD EPYC), summing to 14 s.", "Together these used 56 vCPU-minutes."]}}